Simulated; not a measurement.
{"formula": "RbCaLaBr6", "space_group": "P-31c", "property": "effective masses", "method": {"name": "r²SCAN+rVV10 without spin–orbit coupling or phonons, as the bare bands' conductivity masses, averaged over each edge's carriers at 300 K", "program": "The DFT code and BoltzTraP2 26.3.1"}, "notes": ["A carrier's mass is the harmonic mean over directions.", "The distance to the next band is the least at one k-point, among the states within 0.1 eV of the edge.", "A density-of-states mass gives the effective density of states at 300 K, and can lie under the conductivity mass where a band isn't parabolic.", "Values are capped at 50 mₑ. A heavier mass is only rough, and the interpolation's noise can make it far too light.", "Coordinates of k are in the reciprocal axes of the conventional cell.", "The remaining notes are on the crystal's structure and ground state.", "The gap of a halide in r²SCAN+rVV10 is typically 25 to 35% too narrow, by our tests."], "caution": "Some of these results are doubtful; see the notes after them.", "structure": {"cell": {"a": 7.597, "c": 14.003}, "sites": [["Rb", "2b", 0, 0, 0], ["Ca", "2c", "1/3", "2/3", 0.25], ["La", "2d", "2/3", "1/3", 0.25], ["Br", "12i", 0.0058, 0.3776, 0.1308]], "relaxed_in": "r²SCAN+rVV10", "starting_structure": "a calculated one from the Alexandria database"}, "values": {"electron_mass_mₑ": "over 50", "electron_masses_by_direction_mₑ": {"in the ab plane": "over 50", "along c": "over 50"}, "electron_density_of_states_mass_mₑ": 44, "effective_density_of_conduction_states_at_300_K_per_cm3": 7.3e+21, "conduction_bottom_at": "M", "distance_to_the_next_conduction_band_eV": 0.0, "hole_mass_mₑ": 4.9, "hole_masses_by_direction_mₑ": {"in the ab plane": 13, "along c": 2.2}, "hole_density_of_states_mass_mₑ": 11, "effective_density_of_valence_states_at_300_K_per_cm3": 9.2e+20, "valence_top_at": "near k = (0.27, 0, 0)", "distance_to_the_next_valence_band_eV": 0.0}, "ground_state": {"method": "r²SCAN+rVV10", "program": "dft", "energy_above_hull_meV_per_atom": 59, "magnetic_order": "none"}, "notes_on_the_results": {"notes": ["The conduction band comes within 0.02 eV of its bottom at a point near k = (0.27, 0, 0) too.", "Electrons, whose edge lies at M: 490 mₑ in the ab plane and 3200 along c, with a harmonic mean of 680. Their band comes within 0.02 eV of that edge at a point near k = (0.27, 0, 0), where the gap counts as direct. Their density-of-states mass, with all bands and valleys, is 43.8 mₑ. Two bands meet at the edge, to within 5 meV.", "HSE06 puts a band edge in another valley, so the masses may differ from these.", "With spin–orbit coupling the conduction bottom is at Γ, so the electrons' masses may differ from these.", "With spin–orbit coupling the valence top is at Γ, so the holes' masses may differ from these."], "on_the_method": {"known_error": "We have no test on bands as narrow as its electrons' and holes', whose masses depend strongly on the functional, and whose real carriers often hop as small polarons."}}, "run_times": {"this_property": ["r²SCAN+rVV10 single point with band energies, 6 runs (18 atoms, 18 k-points): from 6 s (bands at 12 k-points) to 66 s (bands at 320 k-points) on 16 vCPUs, summing to 3.0 min.", "r²SCAN+rVV10 single point with band energies (18 atoms, 18 k-points, bands at 1 k-point): 15 s on 4 vCPUs (Intel Xeon).", "BoltzTraP2, band interpolation and Boltzmann transport (18 atoms, 27 bands, 338 irreducible k-points): 11 s on 4 vCPUs (AMD EPYC).", "Together these used 49 vCPU-minutes."]}}